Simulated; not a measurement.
{"material": "GaN with Be on 4.17% of the cation sites and Zr on 4.17% of the cation sites, stress-free", "series": ["GaN with 2 X on cation sites and 2 Zr on cation sites, in a cell of 48 formula units, stress-free: the element X changes", "GaN with 2 Be on cation sites and 2 X on cation sites, in a cell of 48 formula units, stress-free: the element X changes", "GaN with n Be on cation sites and n Zr on cation sites, in a cell of 48 formula units, stress-free: the number n changes"], "method": "Plane-wave PAW DFT in our DFT code, with static nuclei, in a neutral periodic cell of 48 formula units, Ga44Be2Zr2N48. Structures were searched with the learned potential PET-MAD, which also proposed the steps, and relaxed on r²SCAN+rVV10's forces at the k-point (¼, ¼, ¼). Values in r²SCAN, PBEsol and LDA are each relaxed again in that functional, on its own lattice, and HSE06's are single points on the r²SCAN+rVV10 structures. Energies, gaps and charges are taken on four k-points that include Γ, after a search for lower electronic states, which also tries spin in the main method, and in the others if the gap is narrow. A gap is between the last filled and the first empty level there, a defect's included. The smooth cutoff is centred at 570 eV, or 510 eV in HSE06. The cell's size and c/a are free, and it keeps its hexagonal shape. The cations are in one fixed quasi-random arrangement. Coordinations are Hoppe's effective ones, with their weighted bond lengths. The dopants' and vacancies' sites aren't searched again in the reversed state, so it can differ in energy. Uniform reversal is a climbing elastic band on which the columns of atoms along c are held in step. The atoms are otherwise free. A barrier is its top over the starting state. That top wasn't tested for a second unstable direction, so a lower way may lie beside it. The polarisation is half the charge that a reversal moves along c, by Berry phases. Those phases, and the images' and the reversed state's energies, are at (¼, ¼, ¼). The steepest slope is the field along c at which the band's own path would run downhill throughout. Nothing is relaxed in a field, so it only estimates the intrinsic coercive field. Real films switch by nuclei and moving walls, at lower fields. The free path holds no atoms, and its barrier depends on the cell's size. It was searched with PET-MAD, on which its way between the saddles rests. The other methods have only the saddle that is highest in the main one.", "known_errors": ["The checks against measurements give mean differences, for r²SCAN+rVV10 unless another method is named. Our marks were set beforehand. A value's is in brackets, and changes between compositions or stresses have to be within 50% of their size, with 80% going the right way.", "The polarisation, against the remanent one of AlScN, AlBN, AlYN, AlGdN, GaScN and ZnMgO films: 7% off on 15 values (mark 10%); the changes are 37% off; 6 of 6 go the right way. This met our marks.", "The steepest slope of a uniform reversal's energy against its polarisation, in stress-free cells, against alloy films' coercive fields: 4.0 times as large on 9 values (mark 50%). This missed our marks. In clamped AlScN it's 6 times. Films switch by nuclei and moving walls.", "That slope's relative changes, against those of coercive fields: the changes are 39% off; 12 of 14 go the right way. This met our marks.", "Barriers have no measured values. Other dopants weren't checked, nor the effects of vacancies.", "VASP's r²SCAN+rVV10 differs by 1% on 6 barriers (of 228 meV per formula unit on average).", "In undoped crystals, on 24 barriers (of 409 meV per formula unit on average), the differences from the RPA are 3% for r²SCAN+rVV10, 4% for r²SCAN, 8% for PBEsol, 4% for LDA and 2% for HSE06.", "The free path is searched twice, the second time harder, and the lower sound one is kept. ", "Our DFT code warns that the Berry phases' mesh is coarse, but 2×2×4 k-points changed 7 polarisations by 0.2% at most.", "Another quasi-random arrangement of the dopants changed 12 uniform barriers by 4% on average, and 19 meV per formula unit at most."], "starting_state": {"r²SCAN+rVV10": {"a_A": 3.181, "c_A": 5.165, "c_over_a": 1.623, "mean_u": 0.3774, "least_and_most_buckling_of_a_column_A": [0.55, 0.72], "volume_per_cation_site_A3": 22.64, "by_element": {"Ga": {"coordination": 4.0, "bond_A": 1.945, "bader_charge_e": 1.66}, "Be": {"coordination": 4.0, "bond_A": 1.823, "bader_charge_e": 1.73}, "Zr": {"coordination": 4.0, "bond_A": 2.054, "bader_charge_e": 2.31}, "N": {"coordination": 4.0, "bond_A": 1.943, "bader_charge_e": -1.69}}}, "gap_eV": {"r²SCAN+rVV10": 2.44, "HSE06": 3.31}}, "uniform_reversal": {"by the layered hexagonal structure": {"motion": "Each buckled layer flattens, and buckles the other way.", "barrier_meV_per_formula_unit": {"r²SCAN+rVV10": 429.2, "r²SCAN": 433.7, "PBEsol": 407.4, "LDA": 423.6, "HSE06": 427.7}, "polarisation_uC_per_cm2": {"r²SCAN+rVV10": 132.8, "r²SCAN": 132.2, "PBEsol": 132.5, "LDA": 135.2}, "steepest_slope_as_a_field_there_and_back_MV_per_cm": {"r²SCAN+rVV10": [34.6, 34.2], "r²SCAN": [33.3, 33.3], "PBEsol": [33.1, 32.6], "LDA": [34.9, 34.4]}, "reversed_state's_energy_meV_per_formula_unit": {"r²SCAN+rVV10": -1.4, "r²SCAN": -1.3, "PBEsol": -1.3, "LDA": -1.4}, "r²SCAN+rVV10": {"anions'_mean_travel_against_the_cations_A": 1.264, "effective_charge_of_an_anion_over_that_travel_e": -2.97, "images": {"charge_switched_uC_per_cm2": [0.0, 6.3, 17.0, 35.0, 61.4, 94.9, 132.5, 170.1, 203.6, 229.7, 247.8, 258.9, 265.6], "energy_meV_per_formula_unit": [0.0, 19.2, 71.0, 155.4, 272.0, 383.7, 429.8, 383.4, 271.8, 155.9, 70.7, 17.9, -1.4], "largest_force_left_eV_per_A": 0.06}}, "top": {"r²SCAN+rVV10": {"a_A": 3.298, "c_A": 4.734, "c_over_a": 1.435, "mean_u": 0.4994, "least_and_most_buckling_of_a_column_A": [0.0, 0.01], "volume_per_cation_site_A3": 22.3, "by_element": {"Ga": {"coordination": 3.5, "bond_A": 1.934, "bader_charge_e": 1.7}, "Be": {"coordination": 3.0, "bond_A": 1.746, "bader_charge_e": 1.74}, "Zr": {"coordination": 4.2, "bond_A": 2.073, "bader_charge_e": 2.33}, "N": {"coordination": 3.4, "bond_A": 1.927, "bader_charge_e": -1.73}}}, "gap_eV": {"r²SCAN+rVV10": 1.89, "HSE06": 2.7}}}}, "lowest_free_path_found": {"search": "PET-MAD relaxed 10 paths, towards 1 reversed state. The one that was kept, by its r²SCAN+rVV10 top, began as the route by the layered hexagonal structure, taken by single columns. It has 20 high summits in PET-MAD, of which r²SCAN+rVV10 refined 1.", "barrier_meV_per_formula_unit": {"r²SCAN+rVV10": 113.4, "r²SCAN": 107.4, "PBEsol": 106.6, "LDA": 113.7, "HSE06": 103.8}, "r²SCAN+rVV10": {"barrier_eV_per_cell": 5.44, "barrier_over_the_lowest_uniform_one": 0.26, "columns_at_the_top": {"under a fifth of the way": 16, "on their way": 1, "over four fifths of the way": 7}}, "top": {"r²SCAN+rVV10": {"a_A": 3.198, "c_A": 5.234, "c_over_a": 1.637, "mean_u": 0.4541, "least_and_most_buckling_of_a_column_A": [-0.71, 0.71], "volume_per_cation_site_A3": 23.17, "by_element": {"Ga": {"coordination": 3.9, "bond_A": 1.941, "bader_charge_e": 1.67}, "Be": {"coordination": 4.0, "bond_A": 1.82, "bader_charge_e": 1.74}, "Zr": {"coordination": 3.9, "bond_A": 2.055, "bader_charge_e": 2.32}, "N": {"coordination": 3.9, "bond_A": 1.939, "bader_charge_e": -1.7}}}, "gap_eV": {"r²SCAN+rVV10": 2.27, "HSE06": 3.13}}}, "changes": {"from": "GaN, stress-free", "the barrier to uniform reversal by the layered hexagonal structure, in meV per formula unit": {"r²SCAN+rVV10": -61.0, "r²SCAN": -61.7, "PBEsol": -60.7, "LDA": -63.4, "HSE06": -62.0, "methods_agree_on_the_sign": "yes"}, "the barrier on the lowest free path found, in meV per formula unit": {"r²SCAN+rVV10": -12.8, "r²SCAN": -12.6, "PBEsol": -11.9, "LDA": -12.9, "HSE06": -12.6, "methods_agree_on_the_sign": "yes"}, "the polarisation that reverses by the layered hexagonal structure, in μC/cm²": {"r²SCAN+rVV10": -1.4, "r²SCAN": -1.3, "PBEsol": -1.2, "LDA": -1.4, "methods_agree_on_the_sign": "yes"}}, "r²SCAN+rVV10_structure_at_the_top_by_the_layered_hexagonal_structure": {"cell_A": [[9.895, 0.0, 0.0], [0.0, 11.426, 0.0], [0.0, 0.0, 9.467]], "fractional_positions": {"Ga": "0.0010 0.9990 0.9678; 0.1677 0.2481 0.9663; 0.0012 0.1667 0.2212; 0.1652 0.4155 0.2122; 0.0042 0.9991 0.4713; 0.1678 0.2414 0.4727; 0.9999 0.1656 0.7178; 0.1697 0.4146 0.7265; 0.9986 0.5007 0.9652; 0.1651 0.7525 0.9658; 0.0044 0.6668 0.2213; 0.1694 0.9194 0.2248; 0.9978 0.4992 0.4736; 0.1681 0.7596 0.4728; 0.0024 0.6666 0.7177; 0.1714 0.9200 0.7141; 0.3329 0.0015 0.9680; 0.4989 0.2507 0.9628; 0.3326 0.1646 0.2231; 0.5010 0.4095 0.2151; 0.4987 0.2429 0.4748; 0.3370 0.1680 0.7162; 0.3365 0.4983 0.9663; 0.4994 0.7538 0.9606; 0.3287 0.6687 0.2134; 0.4938 0.9233 0.2256; 0.4971 0.7613 0.4780; 0.3345 0.6640 0.7248; 0.4969 0.9219 0.7145; 0.6659 0.9999 0.9680; 0.8332 0.2481 0.9660; 0.6660 0.1657 0.2208; 0.8352 0.4124 0.2180; 0.6633 0.0001 0.4713; 0.8333 0.2494 0.4728; 0.6630 0.1706 0.7181; 0.8315 0.4155 0.7211; 0.6636 0.4964 0.9537; 0.8347 0.7517 0.9594; 0.8362 0.9205 0.2232; 0.6658 0.4954 0.4854; 0.8348 0.7498 0.4795; 0.6632 0.6629 0.7189; 0.8319 0.9188 0.7160", "Be": "0.3329 0.0027 0.4715; 0.4999 0.4128 0.7235", "Zr": "0.3355 0.4979 0.4738; 0.6663 0.6659 0.2202", "N": "0.0019 0.0011 0.2233; 0.1673 0.2504 0.2211; 0.9978 0.1652 0.4696; 0.1584 0.4092 0.4710; 0.0007 0.9987 0.7154; 0.1665 0.2490 0.7175; 0.0005 0.1659 0.9690; 0.1673 0.4174 0.9668; 0.9993 0.4998 0.2182; 0.1664 0.7521 0.2218; 0.0026 0.6675 0.4717; 0.1800 0.9264 0.4707; 0.0015 0.4996 0.7202; 0.1687 0.7506 0.7164; 0.9999 0.6670 0.9668; 0.1643 0.9158 0.9678; 0.3306 0.0023 0.1969; 0.4987 0.2440 0.2203; 0.3334 0.1536 0.4738; 0.5088 0.4081 0.4510; 0.3342 0.0026 0.7416; 0.5000 0.2631 0.7172; 0.3337 0.1703 0.9650; 0.4998 0.4164 0.9865; 0.3318 0.5014 0.2240; 0.4894 0.7563 0.2207; 0.3339 0.6757 0.4731; 0.4870 0.9274 0.4700; 0.3465 0.4928 0.7141; 0.5006 0.7518 0.7175; 0.3331 0.6659 0.9643; 0.5024 0.9166 0.9696; 0.6670 0.9986 0.2236; 0.8340 0.2479 0.2174; 0.6685 0.1660 0.4714; 0.8329 0.4166 0.4759; 0.6653 0.0022 0.7153; 0.8336 0.2491 0.7210; 0.6656 0.1665 0.9670; 0.8324 0.4163 0.9628; 0.6694 0.4909 0.2193; 0.8431 0.7548 0.2195; 0.6636 0.6667 0.4658; 0.8333 0.9156 0.4728; 0.6538 0.4940 0.7196; 0.8309 0.7478 0.7189; 0.6661 0.6657 0.9727; 0.8330 0.9174 0.9660"}}, "run_times": ["one route's r²SCAN+rVV10 relaxations and elastic bands in our DFT code, with starts and steps from PET-MAD (96 atoms): 797 s on 8 vCPUs (AMD EPYC 9755).", "a search for paths with PET-MAD, and its r²SCAN+rVV10 saddles in our DFT code, 2 runs (96 atoms): 2,912 to 6,512 s each on 16 vCPUs (AMD EPYC 9755).", "r²SCAN+rVV10 single points in our DFT code, with a search for lower electronic states and Bader charges (96 atoms): 1,230 s on 8 vCPUs (AMD EPYC 9755).", "the phases, bands and saddle relaxed again in r²SCAN, in our DFT code, with steps from PET-MAD (96 atoms): 735 s on 8 vCPUs (AMD EPYC 9755).", "r²SCAN single points in our DFT code, with a search for lower electronic states (96 atoms): 427 s on 8 vCPUs (AMD EPYC 9755).", "the phases, bands and saddle relaxed again in PBEsol, in our DFT code, with steps from PET-MAD (96 atoms): 466 s on 8 vCPUs (AMD EPYC 9755).", "PBEsol single points in our DFT code, with a search for lower electronic states (96 atoms): 101 s on 8 vCPUs (AMD EPYC 9755).", "the phases, bands and saddle relaxed again in LDA, in our DFT code, with steps from PET-MAD (96 atoms): 468 s on 8 vCPUs (AMD EPYC 9755).", "LDA single points in our DFT code, with a search for lower electronic states (96 atoms): 127 s on 8 vCPUs (AMD EPYC 9755).", "HSE06 single points in our DFT code, with a search for lower electronic states (96 atoms): 58 s on one H100.", "r²SCAN+rVV10 single points in our DFT code, with a search for lower electronic states and Berry phases (96 atoms): 537 s on 8 vCPUs (AMD EPYC 9755).", "r²SCAN single points in our DFT code, with a search for lower electronic states and Berry phases (96 atoms): 748 s on 8 vCPUs (AMD EPYC 9755).", "PBEsol single points in our DFT code, with a search for lower electronic states and Berry phases (96 atoms): 186 s on 8 vCPUs (AMD EPYC 9755).", "LDA single points in our DFT code, with a search for lower electronic states and Berry phases (96 atoms): 134 s on 8 vCPUs (AMD EPYC 9755)."]}